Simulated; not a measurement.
{"formula": "Ni2MnSn", "space_group": "Fm-3m", "property": "relaxed structure and ground state", "method": {"name": "OFR2", "program": "VASP 6.6.1", "in_general": "The crystal is relaxed with density functional theory in VASP, a plane-wave PAW code, using OFR2, a meta-GGA functional that takes the density's Laplacian in place of the orbitals' kinetic energy, with spin. DFT starts from a learned potential's guess (PET-MAD or PET-OMat) where that lies near the starting structure, and from the starting structure too where the guess goes far. A few collinear magnetic orders are tried wherever a moment survives, and the relaxation keeps the starting symmetry unless such an order lowers it. All this is at 0 K, for perfectly ordered crystals, without zero-point energy, spin–orbit coupling, a Hubbard U or long-range dispersion forces. VASP gives the energies, forces and stresses, and our own optimiser moves the atoms and the cell, with the stress corrected for the finite cutoff. In our tests 14 of 17 magnets with up to four atoms gave a result, for 4 to 38 core-hours each, and most larger ones hadn't after three hours on 16 CPUs. Its stress missed its energy's slope by enough to move the volumes of elemental H, Mn and Fe by 4 to 5%, and its forces on Zr were noisy by up to 0.08 eV/Å. Two elements that it doesn't take here converged in it to energies that seem too low by over 0.1 eV per atom, and a compound could do the same.", "caveats": ["In our tests this functional took one or more elements, which it isn't run on, to energies that seem too low by over 0.1 eV per atom. A compound could do the same."]}, "values": {"volume_Å3_per_atom": 13.36, "density_g_per_cm3": 9.05, "formation_energy_eV_per_atom": -0.174, "band_gap_eV": 0.0, "magnetic_order": "ferromagnetic", "net_spin_moment_μB_per_formula_unit": 4.17, "largest_atomic_spin_moment_μB": 3.59}, "structure": {"cell": {"a": 5.978}, "sites": [["Ni", "8c", 0.25, 0.25, 0.25], ["Mn", "4a", 0, 0, 0], ["Sn", "4b", 0.5, 0.5, 0.5]], "relaxed_in": "OFR2", "starting_structure": "a measured one from the Crystallography Open Database", "before_relaxation": {"space_group": "Fm-3m", "cell": {"a": 6.06}, "sites": [["Ni", "8c", 0.25, 0.25, 0.25], ["Mn", "4a", 0, 0, 0], ["Sn", "4b", 0.5, 0.5, 0.5]]}}, "measured": ["Measured at an unlisted temperature: a = 6.060 Å (Physica Status Solidi, Sectio A: Applied Research 76, K117, 1983; COD 1537755). The relaxed volume is 4.0% smaller."], "notes_on_the_results": {"notes": ["Relaxed Ni₂MnSn: space group Fm-3m, 4 atoms in the primitive cell, 13.36 Å³ per atom, 9.05 g/cm³", "Neighbours: Ni has 4 Mn at 2.59 Å, 4 Sn at 2.59 Å and 6 Ni at 2.99 Å. Mn has 8 Ni at 2.59 Å and 6 Sn at 2.99 Å. Sn has 8 Ni at 2.59 Å and 6 Mn at 2.99 Å.", "Formation energy: −0.174 eV per atom, from ferromagnetic fcc Ni (space group Fm-3m), antiferromagnetic γ-Mn (space group I4/mmm, not its usual form) and grey Sn (space group Fd-3m).", "Magnetism: ferromagnetic, with a net moment of 4.17 μB per formula unit (μ₀M = 0.910 T). The moments within atomic spheres, whose radii are about 0.4 of each atom's shortest bond and so grow with it, are Ni 0.27, Mn 3.59 μB.", "This is the lowest state found from five collinear starts. On the structure relaxed from parallel spins, rougher runs with fewer k-points give the states these energies in meV per Mn, by the share of Mn–Mn pairs that are opposed: parallel, 0; 1/4 at 4.23 Å and half at 5.98 Å, +52; 2/3 at 4.23 Å and 1/3 at 5.98 Å, +66; half at 4.23 Å and all at 5.98 Å, +74. With each relaxed and with the full k-points, the best other state of short period lies 69 meV per Mn higher. An order that turns over less often, as with two layers up and two down, or unevenly, as with one spin in four, lies closer to parallel spins, at +52 meV per Mn in the rougher runs, but isn't counted as the best other state. The list leaves out further states, from +90 up.", "Band gap (OFR2): none, so it is a metal. The density of states at the Fermi level, averaged over about 0.1 eV, is 0.56 per eV per atom. Its spin polarisation is 22%, in favour of the minority spin."]}, "run_times": {"this_calculation": ["VASP, OFR2 single point, 5 runs (spin-polarised, light settings): from 49 s (4 atoms, 5×5×5 k-mesh) to 9.8 min (8 atoms, 256 k-points) on 4 vCPUs, summing to 22 min.", "VASP, OFR2 single point, 3 runs (spin-polarised): from 9.2 min (16 atoms, 128 k-points, light settings) to 30 min (8 atoms, 500 k-points) on 16 vCPUs, summing to 49 min.", "The learned potential PET-OMat, finite-difference Hessian to precondition DFT's relaxation, 4 runs: from 5 s (8 atoms) to 11 s (4 atoms) on 4 vCPUs (AMD EPYC), summing to 34 s.", "VASP, OFR2 relaxation, 4 runs (spin-polarised): from 12 min (4 atoms, 13×13×13 k-mesh, 3 steps) to 62 min (8 atoms, 500 k-points, 5 steps) on 16 vCPUs, summing to 2.0 h.", "VASP, OFR2 single point with band energies (4 atoms, 13×13×13 k-mesh, bands at 83 k-points, spin-polarised): 5.5 min on 16 vCPUs (Intel Xeon).", "Together these used 49 vCPU-hours."]}}